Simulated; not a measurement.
{"formula": "H", "space_group": "Pa-3", "property": "effective masses", "method": {"name": "r²SCAN+rVV10 without spin–orbit coupling or phonons, as the bare bands' conductivity masses, averaged over each edge's carriers at 300 K", "program": "The DFT code and BoltzTraP2 26.3.1"}, "notes": ["The distance to the next band is the least at one k-point, among the states within 0.1 eV of the edge.", "The remaining notes are on the crystal's structure and ground state.", "In a crystal of molecules, the gap in r²SCAN+rVV10 was typically 35 to 45% narrower than by G₀W₀ in our tests."], "caution": "Some of these results are doubtful; see the notes after them.", "values": {"electron_mass_mₑ": 0.8, "electron_density_of_states_mass_mₑ": 2.1, "effective_density_of_conduction_states_at_300_K_per_cm3": 7.7e+19, "conduction_bottom_at": "R", "distance_to_the_next_conduction_band_eV": 0.0, "hole_mass_mₑ": 4.0, "hole_density_of_states_mass_mₑ": 21, "effective_density_of_valence_states_at_300_K_per_cm3": 2.4e+21, "valence_top_at": "X", "distance_to_the_next_valence_band_eV": 0.0}, "structure": {"cell": {"a": 4.563}, "sites": [["H", "8c", 0.047, 0.047, 0.047]], "relaxed_in": "r²SCAN+rVV10", "starting_structure": "a calculated one from the Materials Cloud three-dimensional crystals database, as copied in the data set Massive Atomic Diversity"}, "ground_state": {"method": "r²SCAN+rVV10", "program": "dft", "energy_above_hull_meV_per_atom": 0, "magnetic_order": "none"}, "notes_on_the_results": {"notes": ["Four bands meet at the conduction bottom, to within 5 meV.", "Two bands meet at the valence top, to within 5 meV."], "on_the_method": {"known_error": "We have no test on crystals of molecules or on bands as narrow as its holes', whose masses depend strongly on the functional, and whose real carriers often hop as small polarons."}}, "run_times": {"this_property": ["r²SCAN+rVV10 single point with band energies, 2 runs (8 atoms, 5×5×5 k-mesh): 4 s (bands at 1 k-point) and 6 s (bands at 45 k-points) on 4 vCPUs (AMD EPYC).", "r²SCAN+rVV10 single point with band energies, 4 runs (8 atoms, 5×5×5 k-mesh): from 4 s (bands at 278 k-points) to 5 s (bands at 320 k-points) on 16 vCPUs (AMD EPYC), summing to 17 s.", "BoltzTraP2, band interpolation and Boltzmann transport (8 atoms, 8 bands, 536 irreducible k-points): 10 s on 4 vCPUs (AMD EPYC).", "Together these used 5.9 vCPU-minutes."]}}